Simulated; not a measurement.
{"formula": "TiO2", "space_group": "P2_1/c", "property": "point defect", "of": {"defect": "interstitial Ti"}, "method": {"name": "r²SCAN supercell at one k-point, searched from several starting structures in PBEsol, relaxed in VASP, given its energies by single points in our DFT code, corrected for its size, and set against HSE06's band edges", "program": "VASP 6.6.1 for the supercells' structures, with our DFT code for their energies, our DFT code for the band edges and the permittivity, and pydefect 0.10.1 for the correction", "known_error": "This sort of defect wasn't checked systematically, but donors' levels deeper than 0.1 eV were 0.4 eV from measured ones on average, and anion vacancies' 0.6 eV; formation energies were 0.5 eV off for Schottky and Frenkel pairs, nearly all in halides, and a like calculation of neutral oxygen vacancies was 0.8 eV off. All those tests but the oxygen vacancies' had VASP's energies for the supercells, and not our DFT code's. The cells weren't relaxed again in our DFT code, which would usually change the energies only slightly. A capture's relaxation and emission peak are more sensitive to that."}, "notes": ["Charges from +4 to 0 were calculated, in a supercell of 96 atoms whose images lie 10.1 Å apart. There, at one mean-value k-point, away from Γ, VASP relaxed 16 defect structures with PBEsol, and then, with r²SCAN, the best at each charge that the defect held. A relaxation stops, often at its first step in the second functional, once it is predicted to gain under 4 meV more in the first or 8 meV in the second, and that gain is counted. One that runs out of steps may have up to 50 meV left. The size correction (after Kumagai and Oba) uses a static permittivity of 21 to 30 by axis.", "The remaining notes are on the crystal's structure and ground state.", "The gap in r²SCAN is typically 20 to 30% too narrow, by our tests."], "caution": "Some of these results are doubtful; see the notes after them.", "structure": {"cell": {"a": 4.804, "b": 4.866, "c": 5.04, "beta": 99.87}, "sites": [["Ti", "4e", 0.223, 0.0545, 0.2855], ["O", "4e", 0.0537, 0.742, 0.5366], ["O", "4e", 0.4365, 0.1777, 0.6477]], "relaxed_in": "r²SCAN", "starting_structure": "a calculated one from the Materials Project"}, "values": {"host_band_gap_eV": 3.84, "stable_charges": [4, 3, 2, 1, 0], "further_charges_may_be_stable": true, "transition_levels": [{"charges": "+4/+3", "above_valence_band_eV": 2.18, "below_conduction_band_eV": 1.66}, {"charges": "+3/+2", "above_valence_band_eV": 2.77, "below_conduction_band_eV": 1.06}, {"charges": "+2/+1", "above_valence_band_eV": 2.98, "below_conduction_band_eV": 0.86}, {"charges": "+1/0", "above_valence_band_eV": null, "below_conduction_band_eV": null}], "formation_energy_with_fermi_level_at_valence_band_top_eV": {"+4": -7.39, "+3": -5.21, "+2": -2.44, "+1": 0.54, "0": null}, "formation_energy_with_fermi_level_in_mid_gap_eV": 0.29, "growth_for_these_energies": {"favours_the_defect": "most", "chemical_potentials_from_elements_at_0_K_eV": {"Ti": -3.85}, "in_equilibrium_with": ["solid Ti₉O₁₇ from the Materials Project"]}, "opposite_growth": {"chemical_potentials_from_elements_at_0_K_eV": {"Ti": -7.66}, "in_equilibrium_with": ["O₂ gas at 1000 K and 1 bar"], "adds_to_formation_energy_eV": 3.81}, "unpaired_electrons": {"+4": 0, "+3": 1, "+2": null, "+1": 1, "0": 0}, "capture_of_a_carrier": {"charge_before": 3, "captures": "hole", "zero_phonon_line_eV": 2.18, "relaxation_energy_eV": 0.84, "mean_phonon_energy_meV": null, "huang_rhys_factor": null, "classical_barrier_to_nonradiative_capture_eV": null, "emission_peak_if_radiative_eV": 1.34, "emission_width_at_300_K_eV": 0.62}}, "ground_state": {"method": "r²SCAN", "program": "our DFT code", "energy_above_hull_meV_per_atom": 41, "magnetic_order": "none"}, "notes_on_the_results": {"notes": ["Aligned by the mean electrostatic potential, HSE06's valence-band top lies 0.60 eV below r²SCAN's, and its conduction-band bottom 0.56 eV above r²SCAN's, whose gap is 2.68 eV with the supercell's settings. Unless it is said below, a deep level stays put while those edges move, so its depth changes by that edge's shift.", "The formation energies and levels are from single points in our DFT code with r²SCAN, at the same k-point, on the structures that VASP relaxed: the perfect cell's and the defect's at charges of +4, +3, +2, +1 and 0. The elements' energies are our DFT code's too, as the chemical potentials are. The structures, the spins, the orbitals that decide which states count and the relaxation that follows a capture are VASP's. So are r²SCAN's own gap and band edges above.", "It isn't clear whether one of its orbitals shifts with a band edge from r²SCAN to HSE06, which leaves its donor level and its acceptor level unsettled.", "At a charge of +4, it has 7 O at 1.87 to 2.24 Å. At a charge of +3, with one unpaired electron and 85% of the atoms' spin on two Ti, it has 7 O at 1.90 to 2.21 Å. At a charge of +2, with two unpaired electrons and 77% of the atoms' spin on three Ti, it has 7 O at 1.93 to 2.21 Å. At a charge of +1, with one unpaired electron and 72% of the atoms' spin on three Ti, it has 7 O at 1.96 to 2.21 Å and 1 Ti at 2.34 Å. At a charge of 0, it has 7 O at 1.97 to 2.20 Å and 1 Ti at 2.34 Å.", "From its element at 0 K, whatever else that would form, it costs 3.85 eV less.", "At a charge of +3 the defect can capture a hole from the valence-band top, which frees 2.18 eV. The atoms then move, and give 0.84 eV to phonons, so the emission peaks at 1.34 eV. Of that relaxation, 0.31 eV is the correction for the cell's size, mostly for the ions' polarisation beyond it. The motion and its forces are only those within the cell. By the forces that set off that motion, the phonons' mean energy is 75 meV, and so the Huang–Rhys factor is 11. That makes the band 0.59 eV wide at half its height in the cold, and 0.62 eV at 300 K. The two states' parabolas cross 0.53 eV up, which is the classical barrier to capture without light. Any error in HSE06's gap passes into these energies. The atoms' path between the two charges isn't known, so the phonons' energy, the Huang–Rhys factor and the barrier can't be trusted. This isn't the light of a transition within Ti's own d or f shells, which wasn't calculated. In our tests in GaN, this method's emission peaks were 0.15 to 0.9 eV too low.", "Where Ti has a partly filled d or f shell, its levels are less sure, since r²SCAN misplaces such a shell. The spin isn't settled, since with no unpaired electrons the charge of +2 lies only about 0.01 eV higher than with two. No run was made at a negative charge, since the search stops where PBEsol shows no level of the defect's own for more electrons, so such a state isn't ruled out.", "These numbers aren't settled, and are only for information. With the Fermi level at the valence-band top, the formation energy came out at 3.84 eV at a charge of 0. Counted from the valence-band top, the runs put the level (+1/0) at 3.30 eV.", "O₂ is taken as no richer than at 1000 K and 1 bar, and all else is at 0 K. With the Fermi level less than 1.85 eV above the valence-band top its energy is below zero, so it would form until it had pushed the Fermi level back.", "The charge +2 is stable by only 0.10 eV, which is within this method's error, so it may not be stable at all. Each charge's spin was chosen at a k-point that splits degenerate levels, and in PBEsol unless another came close there, so a higher one may be the true one. Only its likeliest places were calculated, so a lower one may have been missed. Only the nearest neighbours are listed, so longer bonds may be left out. In such a compound of Ti, HSE06's gap may be too wide as well as too narrow, and the levels' depths err with it. The edges' error also passes into the formation energies of charged states, and of those with a shallow or localised carrier.", "The remaining notes are on the crystal's structure and ground state.", "The crystal lies 41 meV per atom above another structure of this formula, a measured one (COD 7206075) in space group I4_1/amd.", "Another structure of this formula, a measured one (COD 9001681) in space group P4_2/mnm, lies 27 meV per atom below the crystal."]}, "run_times": {"this_property": ["Our DFT code, r²SCAN single point (12 atoms, 90 k-points): 7 s on 4 vCPUs (AMD EPYC).", "Our DFT code, HSE06 single point with band energies (12 atoms, 90 k-points, bands at 5 k-points): 59 s on 16 vCPUs (AMD EPYC).", "Our DFT code, r²SCAN single point with band energies (12 atoms, 160 k-points, bands at 4 k-points): 10 s on 4 vCPUs (AMD EPYC).", "Our DFT code, r²SCAN DFPT Γ-point phonons, permittivity and Born charges with their ground state (12 atoms, 126 k-points, further k-points of its own for the field's response): 22 s on 16 vCPUs (AMD EPYC).", "pydefect, finite-size charge corrections, 20 runs: 2 to 3 s each on 4 vCPUs (AMD EPYC), summing to 48 s.", "Our DFT code, r²SCAN single point, 6 runs (1 k-point): from 36 s (97 atoms, charged cell) to 1.7 min (96 atoms) on 4 vCPUs (Intel Xeon), summing to 6.5 min.", "Its runs, timed or not, include those on the perfect crystal, and any on an element, but not those behind its hull of competing phases."]}}